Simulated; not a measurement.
{"formula": "MnFeNi4", "space_group": "C2/m", "property": "relaxed structure and formation energy", "method": {"name": "r²SCAN", "program": "dft", "known_error": "On magnetic metals in our tests, it missed measured formation enthalpies by 0.08 eV per atom and volumes by 2% on average. Its competing phases and elements may have used any of our builds. Put on one zero, their energies agreed within 0.13 meV per atom in nine of ten, but about one magnetic run in fifty ended in another state."}, "notes": ["A learned potential took the relaxation's first steps, and DFT finished it. No distortion of lower symmetry was looked for, except any that an order of spins or orbitals brings, so the crystal may be unstable against one.", "The hull is built from a list of measured and predicted phases of these elements, in the same method. Most of those were relaxed by a learned potential and then loosely by DFT, which in a few left the potential's cell as it was.", "In our tests the cohesive energies of 22 transition metals missed by 0.4 eV per atom on average, and a compound carries its elements' errors in proportion.", "The states at the Fermi level are averaged over about 0.1 eV.", "A label such as Ni1 counts that element's sites, in the structure's order.", "Our list of phases has no other structure of this formula, so none was compared.", "r²SCAN puts the magnetic metals Cr, Fe and Co too low in energy beside many of their compounds, so one that has been made can seem unstable, most of all where that element is among its competing phases. In our tests, the formation energies of CoSb, Co₂P, Zr₂Co, HfCo₂, FeGe, FeSi and Cr₃Si lay about 0.1 to 0.2 eV per atom above measured ones, but those of Pt's alloys with Cr or Fe (CrPt₃, FePt, FePt₃ and Fe₃Pt) lay about as far below.", "r²SCAN can give a metal moments that are too large, or that the real one lacks, and can choose the wrong order."], "values": {"formation_energy_eV_per_atom": -0.091, "energy_above_hull_meV_per_atom": 95, "cohesive_energy_eV_per_atom": 4.51, "band_gap_eV": 0.0, "states_at_fermi_level_per_eV_per_atom": 0.59, "unenhanced_sommerfeld_coefficient_mJ_per_K2_per_mol_of_atoms": 1.39, "density_g_per_cm3": 8.48, "volume_Å3_per_atom": 11.28, "magnetic_order": "ferromagnetic", "kind_of_order_is_decided_in_this_method": true, "net_moment_μB_per_formula_unit": 9.07, "dimensions_of_bonding": 3, "is_polar": false, "nearest_neighbours_Å": {"Ni–Ni": 2.44, "Fe–Ni": 2.46, "Mn–Ni": 2.5}, "neighbours": {"Mn": "10 Ni (4 at 2.50, 4 at 2.51 and 2 at 2.59 Å) and 2 Fe at 2.61 Å [cuboctahedron]", "Fe": "10 Ni (4 at 2.46, 4 at 2.47 and 2 at 2.58 Å) and 2 Mn at 2.61 Å [cuboctahedron]", "Ni1": "7 Ni at 2.44 to 2.68 Å, 3 Fe (2 at 2.47 and 1 at 2.58 Å) and 2 Mn at 2.51 Å [cuboctahedron]", "Ni2": "2 Fe at 2.46 Å, 7 Ni at 2.49 to 2.68 Å and 3 Mn (2 at 2.50 and 1 at 2.59 Å) [cuboctahedron]"}, "shortest_distances_of_other_pairs_Å": {"Mn–Mn": 3.35, "Fe–Fe": 3.35}, "lowest_mixture_of_other_formulas": [{"formula": "MnFe2Ni9", "space_group": "P4/mmm", "share_of_atoms": 0.667, "formation_energy_eV_per_atom": -0.164, "structure_is_from": "Alexandria"}, {"formula": "MnNi", "space_group": "Pm-3m", "share_of_atoms": 0.222, "formation_energy_eV_per_atom": -0.292, "structure_is_from": "the Materials Project"}, {"formula": "FeNi", "space_group": "P4/mmm", "share_of_atoms": 0.111, "formation_energy_eV_per_atom": -0.105, "structure_is_from": "the Materials Project"}], "energy_above_that_mixture_meV_per_atom": 95}, "structure": {"cell": {"a": 8.168, "b": 3.35, "c": 5.221, "beta": 108.62}, "sites": [["Mn", "2a", 0, 0, 0], ["Fe", "2c", 0, 0, 0.5], ["Ni", "4i", 0.3328, 0, 0.6592], ["Ni", "4i", 0.3343, 0, 0.1739]], "relaxed_in": "r²SCAN", "before_relaxation": {"source": "a calculated one from the Alexandria database", "space_group": "C2/m", "cell": {"a": 8.094, "b": 3.46, "c": 5.141, "beta": 108.35}, "sites": [["Mn", "2a", 0, 0, 0], ["Fe", "2c", 0, 0, 0.5], ["Ni", "4i", 0.332, 0, 0.6631], ["Ni", "4i", 0.3337, 0, 0.1698]]}}, "notes_on_the_results": {"notes": ["The formation energy is relative to antiferromagnetic δ-Mn (lower in r²SCAN than its usual form), ferromagnetic bcc Fe and ferromagnetic fcc Ni."]}, "run_times": {"relaxation_and_ground_state": ["The learned potential PET-OMat, first guess at the structure, which DFT may not use (6 atoms): 10 s on 4 vCPUs (AMD EPYC).", "r²SCAN single point, 7 runs (6 atoms, spin-polarised): from 11 s (135 k-points) to 38 s (672 k-points, light settings) on 4 vCPUs, summing to 2.6 min.", "r²SCAN single point, 11 runs (spin-polarised): from 6 s (12 atoms, 336 k-points, light settings) to 36 s (24 atoms, 320 k-points) on 16 vCPUs (AMD EPYC), summing to 2.3 min.", "r²SCAN relaxation, 4 runs (spin-polarised): from 13 s (6 atoms, 576 k-points, 7 steps) to 49 s (12 atoms, 315 k-points, 7 steps) on 16 vCPUs (AMD EPYC), summing to 2.0 min.", "r²SCAN single point with band energies, 2 runs (6 atoms, 1,280 k-points, spin-polarised): 29 s (bands at 436 k-points) and 36 s (bands at 437 k-points) on 16 vCPUs (Intel Xeon).", "Together these used 98 vCPU-minutes."]}}